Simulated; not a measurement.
{"step": "Al(N(CH3)2)3Br* → Al(N(CH3)2)3* + Br*", "face": "D0₂₃-ZrAl₃(110)", "about": "Part of a network of reactions for the thermal atomic layer deposition of ZrAl3 on itself. The slab was cut from the crystal at rev-vdW-DF2's lattice (a = 4.007, c = 17.296 Å), and is 8.6 Å thick, with its lowest 57% of atoms held and Al outermost. In rev-vdW-DF2 it had the lowest surface energy of 26 endings of 5 low-index faces that aren't polar, each in its smallest cell, at chemical potentials midway between those of the film's equilibria with its two neighbouring solids. In rev-vdW-DF2's tests of this slab with Cl, CO and an adatom, a finer k-mesh than the energies' moved an energy of adsorption by up to 0.03 eV (1.9%), a wider cell (where the site was the same) by 0.01 eV (0.7%), and more held layers by 0.05 eV (3.6%), where the percentages are of those energies' mean size. The film is taken to be this form of the crystal, though it may grow in another, or be amorphous.", "method": "Plane-wave PAW DFT in our DFT code. rev-vdW-DF2 made the structures and vibrations, from starts that learned potentials proposed, and r²SCAN+rVV10, optB88-vdW and RPBE are single points on those structures. optB88-vdW is close kin to rev-vdW-DF2, so their agreement shows little, and RPBE has no dispersion, so it binds large fragments too weakly. A star marks what is adsorbed. Each fragment is alone in its cell on a clean face, where a film that grows is crowded and rough. Energies are electronic, with no zero-point energy unless they say so. The slab is Al110Zr30, with its lowest 80 atoms held, in a cell of 2.45 nm² by 27.5 Å, with a dipole correction. Its k-mesh is 2×2 shifted for structures and 2×2 shifted for energies, which are extrapolated from a Gaussian smearing of 0.2 eV. Each energy had a search for lower electronic states. rev-vdW-DF2's also tested for a magnet, and the other methods have spin only where it found one. Wavenumbers are with the slab held still, so by the reduced mass the stretch of a bond to one of its atoms is too low, by up to about half where that atom is much the lighter. Reactants and products are each at their lowest found, and apart, from runs that aren't among those timed here. For a metal complex that any cycle doses, a whole silane, H2, O2, O3 and N2O, that is only among the forms in which it lands from the gas. Atoms count as bonded within 1.22 times the sum of their covalent radii plus 0.1 Å, and hollows of different stacking aren't told apart.", "search": "The learned potential PET-MAD began 18 scans and 40 guesses with the bonds half made, and refined the lowest, which it also tried at 24 other places. Another learned potential climbed from 32 copies of the lowest tops. DFT tried 3 of the lowest paths, and a lower one may exist. Moves between sites and conformers are taken to be faster than the step. One calculator jumped between all these structures, which is the likely cause of any warning on its trajectory's energy.", "known_errors": ["Against 15 barriers of small molecules on Ru, Rh, Ir and NiAl, derived from measurements (three are those of functionals that match molecular beams, one of them RPBE), the mean absolute error was 0.41 eV (46% of the mean size) in rev-vdW-DF2, 0.50 (55%) in r²SCAN+rVV10, 0.35 (39%) in optB88-vdW and 0.16 (18%) in RPBE. On average rev-vdW-DF2 put the 7 from the gas 0.56 eV (77%) too low, the 5 splittings on the surface 0.29 eV (31%) too low and the 3 recombinations 0.28 eV (22%) too high. In rev-vdW-DF2, 29 differences between them of over 0.2 eV (0.87 on average) were 58% off, and 86% had the right sign. So rev-vdW-DF2 missed our pass mark (0.2 eV and 25%, with differences under 50% off and 85% right in sign). RPBE met it. Trends between faces are barely tested. No measured case had a halogen, a precursor or a large ligand, or was on Mo or a silicide.", "In all 26 whole reactions that were checked against tabulated enthalpies (of metal halides, carbonyls and RuO₄), all four methods put the way from the gaseous precursor to the film too far uphill, by a mean 1.6 to 1.9 eV a molecule (47% to 57% of the mean size). Their spread doesn't show this error, and how it's shared among the steps is unknown.", "A random 162 steps were searched again on PET-MAD alone, about three times as hard and from another seed. In rev-vdW-DF2 its top was over 0.1 eV lower (about 14% of a typical barrier) in 24, and that much higher in 11. Only 10 of the lower ones were converged saddles that lead to the products, and those were at most 0.5 eV lower.", "As a test of the program alone, VASP made r²SCAN+rVV10 single points on the same structures for 1099 steps of smaller fragments without spin. Its barriers differed from our DFT code's by a mean 0.004 eV (0.6% of their mean size), and by at most 0.03."], "outcome": "The top is a saddle that was converged on DFT's forces, with a negative curvature along its mode. DFT relaxations from its two sides gave the structures before and after it. Those could stop at 0.05 eV/Å, so either may be a shelf and no true minimum.", "top_above_the_reactants_eV": {"rev-vdW-DF2": 0.64, "r²SCAN+rVV10": 0.68, "optB88-vdW": 0.64, "RPBE": 0.38, "range": "0.30 eV, 51% of their mean size (0.04 eV without RPBE)"}, "reaction_energy_eV": {"rev-vdW-DF2": -0.53, "r²SCAN+rVV10": -0.53, "optB88-vdW": -0.45, "RPBE": -0.75, "range": "0.30 eV, 53% of their mean size (0.08 eV without RPBE)", "signs": "agree"}, "rates": {"about": "By transition-state theory, at kT/h over the highest in free energy of the top and the two sides, with no tunnelling, diffusion or count of equivalent paths. Where two fragments meet, a constant is per site, and is to be multiplied by both coverages. The adsorbate's atoms vibrate harmonically on a rigid slab, with imaginary modes and those under 50 cm⁻¹ raised to that, which understates the entropy of what is loosely bound.", "°C": [200, 300, 400], "forward": {"rev-vdW-DF2_zero_point_change_to_the_top_eV": -0.05, "rev-vdW-DF2_prefactor_over_the_top_at_300_°C_per_s": "3.5e+13", "log10_rate_constant_per_s": {"rev-vdW-DF2": [7.1, 8.3, 9.1], "r²SCAN+rVV10": [6.8, 8.0, 8.9], "optB88-vdW": [7.1, 8.3, 9.1], "RPBE": [10.0, 10.6, 11.1], "range": [3.2, 2.6, 2.2], "range_without_RPBE": [0.3, 0.3, 0.2]}}, "backward": {"rev-vdW-DF2_zero_point_change_to_the_top_eV": 0.02, "rev-vdW-DF2_prefactor_over_the_top_at_300_°C_per_s": "3.5e+12", "log10_rate_constant_per_s": {"rev-vdW-DF2": [-0.1, 2.1, 3.7], "r²SCAN+rVV10": [-0.5, 1.8, 3.4], "optB88-vdW": [0.7, 2.8, 4.2], "RPBE": [0.4, 2.5, 4.0], "range": [1.2, 1.0, 0.8], "range_without_RPBE": [1.2, 1.0, 0.8]}}}, "in_rev-vdW-DF2": {"apart": {"Al(N(CH3)2)3Br*": "Al to 1 Al; N to 1 Al (×3)", "Al(N(CH3)2)3*": "Al to 2 Al and 1 Zr; N to 1 Al (×2)", "Br*": "Br to 2 Al"}, "along_the_path": {"before": {"eV_against_the_top_on_the_structures_mesh": -0.54, "parting_Al1–Br2_Å": 2.35, "bonded": "N to 1 Al (×2)"}, "top": {"eV_against_the_top_on_the_structures_mesh": 0.0, "parting_Al1–Br2_Å": 3.06, "bonded": "Al to 2 Al; Br to 1 Al; N to 1 Al (×2)"}, "after": {"eV_against_the_top_on_the_structures_mesh": -0.57, "parting_Al1–Br2_Å": 4.36, "bonded": "Al to 2 Al and 1 Zr; Br to 2 Al; N to 1 Al (×2)"}}, "at_the_top": {"bonds_to_the_slab_Å": {"Al1–Al(s)": [2.95, 3.02], "Br2–Al(s)": [2.44], "N7–Al(s)": [2.0], "N25–Al(s)": [2.05]}, "own_bonds_Å": {"Al1–N7": 1.97, "C3–N7": 1.49, "N7–C8": 1.48, "Al1–N16": 1.82, "C12–N16": 1.45, "N16–C17": 1.46, "Al1–N25": 1.94, "C21–N25": 1.49, "N25–C26": 1.49}, "bader_charge_e": -1.27, "bader_charges_e": {"Al1": 2.14, "Br2": -0.79, "C3": 0.28, "N7": -1.52, "C8": 0.28, "C12": 0.36, "N16": -1.38, "C17": 0.35, "C21": 0.29, "N25": -1.52, "C26": 0.27}, "work_function_eV": {"clean": 4.21, "with_it": 3.87}, "largest_move_of_a_slab_atom_Å": 0.17, "wavenumbers_cm-1": "53i 33 52 58 65 86 101 120 135 142 160 164 189 196 204 214 221 225 240 251 262 277 287 318 340 346 370 393 447 483 514 543 611 877 879 966 1006 1009 1053 1062 1068 1077 1081 1087 1121 1129 1131 1143 1197 1200 1247 1371 1382 1394 1400 1405 1406 1412 1418 1422 1425 1433 1436 1439 1450 1450 1454 1456 1468 2828 2842 2850 2854 2873 2885 2900 2904 2946 2955 2959 2961 2995 2999 3004 3025 3026 3040", "structure_Å": "Al1 0.00 0.00 2.47; Br2 -0.48 -3.02 2.26; C3 -0.41 2.88 2.81; H4 -1.10 3.73 2.65; H5 0.57 3.17 2.42; H6 -0.35 2.67 3.89; N7 -0.93 1.69 2.08; C8 -2.34 1.50 2.51; H9 -2.79 0.63 2.01; H10 -2.39 1.36 3.60; H11 -2.94 2.39 2.25; C12 0.52 -0.38 5.29; H13 1.43 0.20 5.06; H14 0.09 0.06 6.21; H15 0.83 -1.41 5.55; N16 -0.44 -0.33 4.21; C17 -1.68 -0.99 4.61; H18 -2.41 -1.03 3.79; H19 -1.50 -2.03 4.94; H20 -2.15 -0.45 5.46; C21 2.67 1.32 2.69; H22 2.60 1.39 3.79; H23 3.73 1.22 2.42; H24 2.30 2.25 2.24; N25 1.91 0.15 2.17; C26 2.59 -1.08 2.64; H27 2.57 -1.16 3.74; H28 3.66 -1.06 2.33; H29 2.12 -1.98 2.21; Al(s) -0.66 1.77 0.11; Al(s) 1.77 0.28 0.13; Al(s) -0.45 -3.37 -0.16"}}, "notes": ["Whatever has over nine atoms other than H is in a wider cell than the rest. Each energy is taken against its own cell's clean slab."], "run_times": ["a search for a fragment's poses with the learned potential PET-MAD (169 atoms): 1,477 s on 16 vCPUs (AMD EPYC).", "a search for a step's saddles with the learned potential PET-MAD (169 atoms): 2,274 s on 16 vCPUs (AMD EPYC).", "rev-vdW-DF2 search for a saddle and its ends in our DFT code, with the learned potential PET-MAD choosing the steps (169 atoms): 2,144 s on 16 vCPUs (Intel Xeon).", "rev-vdW-DF2 relaxation of a slab in our DFT code (140 atoms): 65 s on 16 vCPUs (AMD EPYC).", "rev-vdW-DF2 single point on a slab in our DFT code, with a search for lower electronic states, 3 runs (140 to 169 atoms): 54 to 452 s each on 16 vCPUs (AMD EPYC).", "r²SCAN+rVV10 single point on a slab in our DFT code, with a search for lower electronic states, 2 runs (140 to 169 atoms): 287 to 318 s each on 16 vCPUs (Intel Xeon).", "optB88-vdW single point on a slab in our DFT code, with a search for lower electronic states, 2 runs (140 to 169 atoms): 87 to 155 s each on 16 vCPUs (Intel Xeon).", "RPBE single point on a slab in our DFT code, with a search for lower electronic states, 2 runs (140 to 169 atoms): 33 to 85 s each on 16 vCPUs (AMD EPYC, Intel Xeon).", "searches for saddles and their ends with a learned potential, and not DFT (169 atoms): 45 s on one shared H100.", "rev-vdW-DF2 force constants of an adsorbate by finite differences in our DFT code, 5 runs (169 atoms): 938 to 1,786 s each on 16 vCPUs (AMD EPYC)."]}